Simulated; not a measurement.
{"formula": "Ag3NbTe2Se2", "space_group": "Cmm2", "property": "band gap", "method": {"name": "HSE06, without phonons or spin–orbit coupling, but for the values that name the coupling", "program": "dft", "known_error": "In our tests on nine compounds of Cu with an early transition metal, HSE06 was usually too wide, by 0.3 eV on average, and in two such oxides of Ag it was within 0.25."}, "notes": ["HSE06's band edges were sought on its k-mesh, at points where the ground state's bands lie at or near their edges, and where its own levels pointed to a narrower gap. So a place that symmetry doesn't fix is usually taken from those bands, and is only rough.", "The change that spin–orbit coupling makes to the gap is from HSE06 made self-consistent with it.", "Coordinates of k are in the reciprocal axes of the conventional cell."], "structure": {"cell": {"a": 8.57, "b": 9.068, "c": 6.213}, "sites": [["Ag", "2a", 0, 0, 0], ["Ag", "4c", 0.25, 0.25, 0.4936], ["Nb", "2a", 0, 0, 0.499], ["Te", "4d", 0.2607, 0, 0.2481], ["Se", "4e", 0, 0.2218, 0.7291]], "relaxed_in": "r²SCAN+rVV10", "starting_structure": "a calculated one, made by putting other elements into a structure from the Materials Project or the Crystallography Open Database and relaxing it with the learned potential PET-OMat"}, "values": {"band_gap_eV": 1.69, "gap_type": "indirect", "valence_top_at": "zone-boundary point k = (0, 1, 0.5)", "conduction_bottom_at": "zone-boundary point k = (0, 0, 0.5)", "least_direct_gap_eV": 2.2, "least_direct_gap_at": "near k = (0, 1, 0.2)", "band_gap_with_spin_orbit_eV": 1.61, "least_direct_gap_with_spin_orbit_eV": 2.16}, "ground_state": {"method": "r²SCAN+rVV10", "program": "dft", "energy_above_hull_meV_per_atom": 75, "band_gap_eV": 1.19, "band_gap_with_spin_orbit_eV": 1.13, "magnetic_order": "none"}, "run_times": {"this_property": ["HSE06 single point with band energies, 2 runs (8 atoms): 22 s (3×3×3 k-mesh, bands at 3 k-points) and 51 s (105 k-points, bands at 8 k-points) on 16 vCPUs (AMD EPYC).", "HSE06+SOC single point with band energies (8 atoms, 3×3×3 k-mesh, bands at 3 k-points): 2.7 min on 16 vCPUs (AMD EPYC).", "Together these used 63 vCPU-minutes."]}}